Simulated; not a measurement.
{"formula": "K2Ag4S3", "space_group": "C2/m", "property": "point defect", "of": {"defect": "interstitial K"}, "method": {"name": "HSE06 supercell at one k-point, with the atoms held where r²SCAN left them after a search in PBEsol, and corrected for its size", "program": "VASP 6.6.1, with our DFT code for the band gap and the permittivities, and pydefect 0.10.1 for the correction"}, "notes": ["Only its likeliest places were calculated, so a lower one may have been missed. Only the nearest neighbours are listed, so longer bonds may be left out.", "A shallow level's depth isn't the hybrid's own, since the model takes its mass and permittivity from the study in r²SCAN.", "The remaining notes are on the crystal's structure and ground state.", "r²SCAN puts Cu's and Ag's filled d levels too high, so such a compound's gap is typically 0.6 to 1.1 eV too narrow, and can close."], "caution": "Some of these results are doubtful; see the notes after them.", "structure": {"cell": {"a": 17.573, "b": 4.265, "c": 11.586, "beta": 108.25}, "sites": [["K", "4i", 0.1679, 0, 0.3404], ["K", "4i", 0.3134, 0, 0.1587], ["Ag", "4i", 0.092, 0, 0.0111], ["Ag", "4i", 0.0888, 0, 0.5848], ["Ag", "4i", 0.4777, 0, 0.8677], ["Ag", "4i", 0.4868, 0, 0.6223], ["S", "4i", 0.0332, 0, 0.7753], ["S", "4i", 0.3378, 0, 0.886], ["S", "4i", 0.354, 0, 0.4595]], "relaxed_in": "r²SCAN", "starting_structure": "a measured one from the Crystallography Open Database"}, "values": {"host_band_gap_eV": 0.88, "stable_charges": [1, 0], "transition_levels": [{"charges": "+1/0", "above_valence_band_eV": 0.86, "below_conduction_band_eV": 0.02, "kind": "shallow donor"}]}, "ground_state": {"method": "r²SCAN", "program": "our DFT code", "energy_above_hull_meV_per_atom": 0, "magnetic_order": "none"}, "notes_on_the_results": {"notes": ["Charges from +1 to −1 were calculated, in a supercell of 54 atoms whose images lie 10.9 Å apart. There, at one mean-value k-point, away from Γ, VASP relaxed six defect structures with PBEsol, and then, with r²SCAN, the best at each charge that the defect held. A relaxation stops, often at its first step in the second functional, once it is predicted to gain under 4 meV more in the first or 8 meV in the second, and that gain is counted. One that runs out of steps may have up to 50 meV left. The size correction (after Kumagai and Oba) uses a static permittivity of 8 to 22 by axis, from our DFT code's perturbation theory with r²SCAN. That functional gives this crystal a direct gap of only 0.38 eV, so the permittivity is a rough one, from a coarse k-mesh that avoids the points of high symmetry.", "VASP then ran HSE06 on two of the defect's structures and on the perfect cell, with the atoms held. Those are the states that were stable in r²SCAN or might become so, and the hybrid hasn't tested any other charge. The valence-band top is the perfect cell's highest level, moved by r²SCAN's step from its k-point to the true top, and the gap of 0.9 eV is HSE06's by our DFT code.", "As the Fermi level rises through the gap, the defect's charge goes from +1 to 0. (+1/0) is shallow: no deeper state of its electron was found, and a hydrogen-like model with a calculated band mass of 0.32 free-electron masses binds it by roughly 0.022 eV. No negative state was found to be stable in the gap.", "Counting from the valence-band top, the study from r²SCAN's energies, in the same gap, has (+1/0) shallow, about 0.022 eV from the conduction-band bottom by a hydrogen-like model.", "At a charge of +1, it has 4 S at 2.94 to 3.00 Å, 3 K at 2.95 to 3.49 Å and 1 Ag at 3.14 Å.", "In HSE06 some of the charge is in a band at a charge of 0, so that state is left out.", "These further numbers aren't settled. A state at a charge of 0 isn't counted, since some of the charge is in a band. If it is counted, then by HSE06's own states, at +1 and 0, (+1/0) lies 0.20 eV inside the conduction band. The energy of so spread an electron depends on the cell. At its one k-point, the perfect crystal's lowest empty level lies 0.42 eV above the conduction-band bottom, and the electron gains up to 0.11 eV by exchange with itself."], "on_the_method": {"known_error": "This sort of defect wasn't checked systematically, but donors' levels deeper than 0.1 eV were 0.3 eV from measured ones on average, and anion vacancies' 0.5 eV."}}, "run_times": {"this_property": ["Our DFT code, r²SCAN single point (18 atoms, 36 k-points): 22 s on 4 vCPUs (Intel Xeon).", "Our DFT code, HSE06 single point, 2 runs (18 atoms, 60 k-points): 3.1 to 3.4 min each on 32 vCPUs (Intel Xeon).", "Our DFT code, r²SCAN single point with band energies (18 atoms, 60 k-points, bands at 4 k-points): 51 s on 4 vCPUs (Intel Xeon).", "Our DFT code, r²SCAN DFPT permittivity and Born charges with their ground state (18 atoms, 25 k-points): 9.2 min on 16 vCPUs (Intel Xeon).", "Our DFT code, r²SCAN DFPT Γ-point phonons with their ground state (18 atoms, 25 k-points): 14 min on 16 vCPUs (AMD EPYC).", "pydefect, finite-size charge corrections, 7 runs: 2 to 3 s each on 4 vCPUs, summing to 15 s.", "Its runs, timed or not, include those on the perfect crystal, and the semilocal search for the defect's structures."]}}